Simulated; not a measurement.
{"formula": "BaRuO3", "space_group": "R-3m", "property": "relaxed structure and formation energy", "method": {"name": "r²SCAN", "program": "dft", "known_error": "On oxides and halides in our tests, it missed measured formation enthalpies by 0.07 eV per atom and volumes by 1% on average. Its competing phases and elements may have used any of our builds. Put on one zero, their energies agreed within 0.13 meV per atom in nine of ten, but about one magnetic run in fifty ended in another state."}, "notes": ["A learned potential took the relaxation's first steps, and DFT finished it. No distortion of lower symmetry was looked for, except any that an order of spins or orbitals brings, so the crystal may be unstable against one.", "The hull is built from a list of measured and predicted phases of these elements, in the same method. Most of those were relaxed by a learned potential and then loosely by DFT, which in a few left the potential's cell as it was.", "In our tests the cohesive energies of 22 transition metals missed by 0.4 eV per atom on average, and a compound carries its elements' errors in proportion.", "The states at the Fermi level are averaged over about 0.1 eV.", "A label such as Ba1 counts that element's sites, in the structure's order.", "The formation energy is relative to bcc Ba, hcp Ru and O₂ molecules.", "Without a U, r²SCAN can turn an insulating oxide or halide with moments into a metal.", "The calculation leaves out spin–orbit coupling, which is strong on Ru, and can change or remove the moments, and with them the order and any gap.", "r²SCAN can give a metal moments that are too large, or that the real one lacks, and can choose the wrong order."], "caution": "Some of these results are doubtful; see the notes after them.", "structure": {"cell": {"a": 5.771, "c": 21.549}, "sites": [["Ba", "3a", 0, 0, 0], ["Ba", "6c", 0, 0, 0.218], ["Ru", "3b", 0, 0, 0.5], ["Ru", "6c", 0, 0, 0.3832], ["O", "9e", 0.5, 0, 0], ["O", "18h", 0.1563, 0.8437, 0.5584]], "relaxed_in": "r²SCAN", "before_relaxation": {"source": "a calculated one from the Materials Project", "space_group": "R-3m", "cell": {"a": 5.795, "c": 21.589}, "sites": [["Ba", "3a", 0, 0, 0], ["Ba", "6c", 0, 0, 0.2179], ["Ru", "3b", 0, 0, 0.5], ["Ru", "6c", 0, 0, 0.3831], ["O", "9e", 0.5, 0, 0], ["O", "18h", 0.156, 0.844, 0.5585]]}}, "values": {"formation_energy_eV_per_atom": -2.043, "energy_above_hull_meV_per_atom": 0, "cohesive_energy_eV_per_atom": 5.41, "band_gap_eV": 0.0, "states_at_fermi_level_per_eV_per_atom": 0.19, "unenhanced_sommerfeld_coefficient_mJ_per_K2_per_mol_of_atoms": 0.44, "density_g_per_cm3": 6.89, "volume_Å3_per_atom": 13.81, "magnetic_order": "ferrimagnetic", "kind_of_order_is_decided_in_this_method": false, "net_moment_μB_per_formula_unit": 0.67, "dimensions_of_bonding": 3, "is_polar": false, "nearest_neighbours_Å": {"Ru–O": 1.98, "Ba–O": 2.89}, "neighbours": {"Ba1": "12 O (6 at 2.89 and 6 at 2.93 Å) [BaO₁₂ cuboctahedron]", "Ba2": "12 O (6 at 2.89, 3 at 2.95 and 3 at 2.99 Å) [BaO₁₂ anticuboctahedron]", "Ru1": "6 O at 2.01 Å and 2 Ru at 2.52 Å [RuO₆ octahedron, angles 85 to 95°]", "Ru2": "6 O (3 at 1.98 and 3 at 2.01 Å) and 1 Ru at 2.52 Å [RuO₆ octahedron, angles 85 to 93°]", "O1": "2 Ru at 1.98 Å (180° apart) and 4 Ba (2 at 2.89 and 2 at 2.99 Å)", "O2": "2 Ru at 2.01 Å (78° apart) and 4 Ba (2 at 2.89, 1 at 2.93 and 1 at 2.95 Å)"}, "shortest_distances_of_other_pairs_Å": {"Ba–Ru": 3.5, "Ba–Ba": 4.0}, "lowest_mixture_of_other_formulas": [{"formula": "Ba4Ru3O10", "space_group": "Cmce", "share_of_atoms": 0.85, "formation_energy_eV_per_atom": -2.164, "structure_is_from": "the Materials Project"}, {"formula": "RuO2", "space_group": "P4_2/mnm", "share_of_atoms": 0.15, "formation_energy_eV_per_atom": -1.193, "structure_is_from": "the Materials Project"}], "energy_above_that_mixture_meV_per_atom": -25}, "measured": ["Measurements find no magnetic order, from the magnetic susceptibility (quoted by Ying et al., arXiv:1110.3829, 2011).", "The measured mean linear thermal expansion is 15.1 × 10⁻⁶/K, from 323 to 873 K, by synchrotron X-ray powder diffraction (Kayser et al., 2017).", "Measured on BaRuO3 (3C cubic perovskite, Pm-3m): saturation moment per atom 0.16 μB.", "Measured: volume 13.78 Å³/atom (diffraction)."], "notes_on_the_results": {"notes": ["Through its 12 O, Ba1 shares faces with 8 Ba and 6 Ru, and corners with 6 Ba and 6 Ru. Through its 12 O, Ba2 shares faces with 7 Ba and 7 Ru, and corners with 9 Ba and 3 Ru. Through its 6 O, Ru1 shares faces with 6 Ba and 2 Ru, and corners with 6 Ba. Through its 6 O, Ru2 shares faces with 7 Ba and 1 Ru, and corners with 3 Ba and 3 Ru (Ru–O–Ru 180°).", "Another structure of this formula, one from the Materials Project in space group P6_3/mmc, lies 4 meV per atom below the crystal, which counts as a tie, and has nearly the same volume.", "The relaxed crystal is itself among the listed phases, one from the Materials Project, and the Materials Project or the COD lists a sample in its space group.", "The magnetic order is undecided, since the states that were compared may fill their orbitals differently.", "A distortion to a lower symmetry strains the crystal by up to 0.5% and shifts atoms by up to 0.03 Å, which is averaged out in the structure that is given. Before that averaging, Ru1 has 6 O (2 at 1.97 and 4 at 2.02 Å).", "Its electrons could fill whole bands, but these overlap the next by at least 0.83 eV."]}, "run_times": {"relaxation_and_ground_state": ["r²SCAN single point, 19 runs: from 8 s (15 atoms, 196 k-points, light settings) to 5.0 min (15 atoms, 200 k-points, spin-polarised) on 4 vCPUs, summing to 13 min.", "r²SCAN single point, 8 runs (spin-polarised, light settings): from 7 s (15 atoms, 108 k-points) to 32 s (60 atoms, 64 k-points) on 16 vCPUs, summing to 1.8 min.", "r²SCAN single point, 2 runs (30 atoms, 100 k-points, spin-polarised, light settings): 3 s each on one H100 GPU.", "r²SCAN relaxation, 2 runs (15 atoms, spin-polarised): 27 s (196 k-points, 6 steps) and 8.2 min (96 k-points, 15 steps) on 4 vCPUs.", "r²SCAN relaxation, 5 runs (spin-polarised): from 4 s (15 atoms, 196 k-points, 5 steps) to 5 s (30 atoms, 100 k-points, 6 steps) on one H100 GPU, summing to 23 s.", "r²SCAN relaxation (15 atoms, 108 k-points, spin-polarised, 6 steps): 18 s on 16 vCPUs (AMD EPYC).", "r²SCAN single point (30 atoms, 98 k-points, spin-polarised, light settings): 10 s on 16 vCPUs (AMD EPYC).", "r²SCAN single point with band energies, 2 runs (15 atoms, 486 k-points, spin-polarised): 28 s (bands at 300 k-points) and 36 s (bands at 42 k-points) on 16 vCPUs.", "Together these used 2.3 vCPU-hours and 30 s of an H100."]}}